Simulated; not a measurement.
{"formula": "LiBaAs", "space_group": "P-6m2", "property": "lattice thermal conductivity", "of": {"temperature_K": 600}, "method": {"name": "the phonons' Boltzmann equation with three-phonon, four-phonon and isotope scattering, and wave-like tunnelling between branches, on forces from r²SCAN+rVV10", "program": "The DFT code, phono3py 4.13 and FourPhonon 1.3, with our own scripts for the force constants", "known_error": "In our test of r²SCAN near 300 K on 44 crystals that are bonded in three dimensions, it lay typically 13% above single crystals' measured values and 50% above polycrystals', and one in ten was off by a factor of 2."}, "notes": ["The crystal is taken as perfectly ordered, and any mixing of its elements on one kind of site, as in a solid solution, would usually lower the conductivity, and greatly if their masses differ widely.", "The conductivity is a mean over directions, for the perfect lattice as it is at 0 K, whether or not that survives to this temperature.", "The force constants were fitted to the forces in 96 randomly displaced supercells, with Born charges found by perturbation theory with r²SCAN.", "The strongest bonds set the cubic forces' share, which says little of a loosely held atom.", "The carriers' medians are weighted by the heat that each mode carries, and that of the free path needn't be the product of the other two. These medians follow whichever modes still carry the heat, so more scattering can raise them.", "Branches are counted from the lowest at each wavevector.", "The phonons' mesh has 6,137 wavevectors, and a listed mode's share of the heat is that of all its equivalent wavevectors together. The modes nearest Γ also stand for the longer waves that the mesh misses, so their shares, and those of the lowest frequencies, depend on the mesh. The four-phonon rates are sampled at random, so the lifetime and share of a mode that is scattered mostly that way can be far off.", "Tunnelling between branches is in the conductivity, and is left out of the shares of the heat and of the medians.", "Wavevectors q are in the reciprocal axes of the conventional cell.", "The remaining notes are on the crystal's structure and ground state.", "A real form can lie above another if it is made at high pressure or temperature. DFT can also misrank two forms, as r²SCAN puts rutile above anatase, and hcp Co above bcc."], "caution": "The crystal's structure or ground state is in some doubt; see the notes after the results.", "values": {"conductivity_W_per_m_K": 1.8, "conductivity_by_axis_W_per_m_K": {"a": 1.7, "b": 1.7, "c": 1.9}, "isotopically_pure_conductivity_W_per_m_K": 1.8, "conductivity_in_100_nm_grains_W_per_m_K": 1.4, "conductivity_by_axis_within_one_100_nm_grain_W_per_m_K": {"a": 1.4, "b": 1.4, "c": 1.6}, "frequency_below_which_heat_is_carried_in_100_nm_grains_cm-1": {"50%": 64, "90%": 111}, "percent_of_heat_by_the_lowest_three_branches_in_100_nm_grains": 77, "lattice_thermal_diffusivity_mm2_per_s": 1.2, "isochoric_heat_capacity_MJ_per_m3_K": 1.51, "heat_carriers": {"median_free_path_nm": 9.4, "median_speed_km_per_s": 2.1, "median_lifetime_ps": 4.4, "percent_of_heat_capacity_that_carries_half_the_heat": 2.6}, "frequency_below_which_heat_is_carried_cm-1": {"50%": 58, "90%": 108}, "percent_of_heat_by_frequency_cm-1": {"0 to 20": 16, "20 to 40": 16, "40 to 60": 20, "60 to 80": 20, "80 to 100": 14, "100 to 120": 10, "over 120": 4}, "percent_of_heat_by_branch": {"1": 15, "2": 29, "3": 37, "4": 8, "5": 9, "6": 2, "7 to 9": 0}, "modes_that_carry_the_most_heat": [{"branch": 3, "at": "q = (1/19, 0, 0)", "equivalent_wavevectors": 6, "frequency_cm-1": 19, "speed_km_per_s": 4.2, "lifetime_ps": 56, "percent_of_heat": 5.2}, {"branch": 2, "at": "q = (1/19, 0, 1/17)", "equivalent_wavevectors": 12, "frequency_cm-1": 17, "speed_km_per_s": 2.6, "lifetime_ps": 62, "percent_of_heat": 4.0}, {"branch": 3, "at": "q = (0, 0, 1/17)", "equivalent_wavevectors": 2, "frequency_cm-1": 19, "speed_km_per_s": 4.3, "lifetime_ps": 57, "percent_of_heat": 2.0}, {"branch": 3, "at": "q = (1/19, 0, 1/17)", "equivalent_wavevectors": 12, "frequency_cm-1": 24, "speed_km_per_s": 3.8, "lifetime_ps": 14, "percent_of_heat": 1.8}, {"branch": 2, "at": "q = (1/19, 0, 0)", "equivalent_wavevectors": 6, "frequency_cm-1": 11, "speed_km_per_s": 2.5, "lifetime_ps": 44, "percent_of_heat": 1.4}, {"branch": 1, "at": "q = (1/19, 0, 1/17)", "equivalent_wavevectors": 12, "frequency_cm-1": 14, "speed_km_per_s": 2.3, "lifetime_ps": 25, "percent_of_heat": 1.2}, {"branch": 3, "at": "q = (2/19, 1/19, 1/17)", "equivalent_wavevectors": 24, "frequency_cm-1": 49, "speed_km_per_s": 3.5, "lifetime_ps": 6.4, "percent_of_heat": 1.1}, {"branch": 3, "at": "q = (2/19, 1/19, 0)", "equivalent_wavevectors": 12, "frequency_cm-1": 48, "speed_km_per_s": 3.6, "lifetime_ps": 9.3, "percent_of_heat": 0.8}], "heat_capacity_weighted_anharmonic_linewidth_percent_of_frequency": 3.5, "that_linewidth_without_four_phonon_scattering_percent": 1.7, "cubic_forces_at_classical_thermal_displacements_percent_of_harmonic": 26, "four_phonon_percent_of_heat_carrying_phonons_scattering": 23, "tunnelling_percent_of_conductivity": 3}, "structure": {"cell": {"a": 4.506, "c": 4.571}, "sites": [["Li", "1a", 0, 0, 0], ["Ba", "1d", "1/3", "2/3", 0.5], ["As", "1e", "2/3", "1/3", 0]], "relaxed_in": "r²SCAN+rVV10", "starting_structure": "a calculated one from the Materials Project"}, "ground_state": {"method": "r²SCAN+rVV10", "program": "dft", "energy_above_hull_meV_per_atom": 44, "magnetic_order": "none"}, "notes_on_the_results": {"notes": ["The conductivity would be 42% higher without four-phonon scattering, and 2% lower in the relaxation-time approximation.", "Our own correction for the longest sound waves, which phono3py's mesh samples poorly, gives 7% of the conductivity.", "The grains' walls are taken to scatter every phonon. The conductivity in grains includes 0.06 W/(m K) of tunnelling, which was calculated again with the walls' scattering added to the modes' widths. The values by axis within one grain include tunnelling.", "Tunnelling isn't calculated again for the mean values without four-phonon scattering and with one isotope of each element, but is held at 0.06 W/(m K).", "By the fitted force constants, the lowest optical mode at Γ is 86 cm⁻¹, moving the atoms mostly along c, with 65% of its kinetic energy on As and 35% on Ba; and the lowest mode of the waves that double the cell, at M, is 62 cm⁻¹, moving the atoms mostly along c, with 92% of its kinetic energy on Ba. A mode can be low because its atoms are heavy, so these shares needn't show which atom is held most loosely.", "A separate calculation of its harmonic spectrum, by frozen waves, found no imaginary mode at its own wavevectors.", "The remaining notes are on the crystal's structure and ground state.", "The crystal lies 44 meV per atom above another structure of this formula, one built by analogy with a form of LiBaP, in space group P6_3/mmc.", "At its size, the gap in r²SCAN+rVV10 is typically 20 to 40% too narrow, by our tests, and can be under half the real one."]}, "run_times": {"this_property": ["Drawing of randomly displaced supercells: 1 s on 4 vCPUs (Intel Xeon).", "r²SCAN+rVV10 single point, 42 runs: from 6 s (30 atoms, 8 k-points) to 17 s (30 atoms, 30 k-points) on 16 vCPUs (AMD EPYC), summing to 6.3 min.", "r²SCAN+rVV10 single point, 58 runs: from 13 s (18 atoms, 12 k-points) to 21 s (24 atoms, 12 k-points) on 4 vCPUs (AMD EPYC), summing to 17 min.", "r²SCAN DFPT permittivity and Born charges with their ground state (3 atoms, 7×7×7 k-mesh, further k-points of its own for the field's response): 51 s on 4 vCPUs (AMD EPYC).", "phono3py and FourPhonon, phonon Boltzmann transport with three-phonon scattering and randomly sampled four-phonon processes, after a fit of force constants to given forces (3 atoms, 6,137 three-phonon q-points): 5.6 min on 16 vCPUs (AMD EPYC).", "Together these used 4.3 vCPU-hours."]}}